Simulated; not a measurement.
{"formula": "Ag5Au5Ga2", "space_group": "C2/m", "property": "relaxed structure and formation energy", "method": {"name": "r²SCAN", "program": "dft", "known_error": "On alloys and other crystals with few anions or none in our tests, it missed measured formation enthalpies by 0.05 eV per atom and volumes by 1.5% on average. Its competing phases and elements may have used any of our builds. Put on one zero, their energies agreed within 0.13 meV per atom in nine of ten, but about one magnetic run in fifty ended in another state."}, "notes": ["A learned potential took the relaxation's first steps, and DFT finished it. No distortion of lower symmetry was looked for, except any that an order of spins or orbitals brings, so the crystal may be unstable against one.", "The values with spin–orbit coupling rest on a further run, with no atom moved. All the others leave it out.", "The hull is built from a list of measured and predicted phases of these elements, in the same method. Most of those were relaxed by a learned potential and then loosely by DFT, which in a few left the potential's cell as it was.", "In our tests the cohesive energies of 22 transition metals missed by 0.4 eV per atom on average, and a compound carries its elements' errors in proportion.", "The states at the Fermi level are averaged over about 0.1 eV.", "A label such as Ag1 counts that element's sites, in the structure's order.", "The formation energy is relative to fcc Ag, fcc Au and α-Ga.", "Our list of phases has no other structure of this formula, so none was compared."], "structure": {"cell": {"a": 13.792, "b": 4.579, "c": 8.059, "beta": 124.97}, "sites": [["Ag", "2a", 0, 0, 0], ["Ag", "4i", 0.0874, 0, 0.7515], ["Ag", "4i", 0.1783, 0, 0.4982], ["Au", "2d", 0, 0.5, 0.5], ["Au", "4i", 0.2561, 0, 0.2077], ["Au", "4i", 0.4318, 0, 0.7545], ["Ga", "4i", 0.3397, 0, 0.9675]], "relaxed_in": "r²SCAN", "before_relaxation": {"source": "a calculated one from the Alexandria database", "space_group": "C2/m", "cell": {"a": 13.27, "b": 4.469, "c": 8.412, "beta": 121.04}, "sites": [["Ag", "2a", 0, 0, 0], ["Ag", "4i", 0.0884, 0, 0.7539], ["Ag", "4i", 0.1732, 0, 0.4965], ["Au", "2d", 0, 0.5, 0.5], ["Au", "4i", 0.2544, 0, 0.2182], ["Au", "4i", 0.4261, 0, 0.7553], ["Ga", "4i", 0.3415, 0, 0.9854]]}}, "values": {"formation_energy_eV_per_atom": -0.076, "energy_above_hull_meV_per_atom": 44, "cohesive_energy_eV_per_atom": 3.17, "band_gap_eV": 0.0, "states_at_fermi_level_per_eV_per_atom": 0.27, "unenhanced_sommerfeld_coefficient_mJ_per_K2_per_mol_of_atoms": 0.63, "density_g_per_cm3": 13.25, "volume_Å3_per_atom": 17.38, "magnetic_order": "none", "formation_energy_with_spin_orbit_eV_per_atom": -0.078, "band_gap_with_spin_orbit_eV": 0.0, "states_at_fermi_level_with_spin_orbit_per_eV_per_atom": 0.27, "dimensions_of_bonding": 3, "is_polar": false, "nearest_neighbours_Å": {"Au–Ga": 2.62, "Au–Au": 2.7, "Ag–Au": 2.81}, "neighbours": {"Ag1": "6 Au (4 at 2.81 and 2 at 2.92 Å), 4 Ag (2 at 2.87 and 2 at 3.29 Å) and 4 Ga at 3.09 Å", "Ag2": "7 Au at 2.83 to 3.15 Å, 3 Ga (1 at 2.86 and 2 at 2.96 Å) and 4 Ag at 2.87 to 3.32 Å", "Ag3": "8 Au at 2.85 to 3.37 Å, 5 Ag (1 at 2.95, 3 at 3.01 and 1 at 3.29 Å) and 1 Ga at 3.10 Å", "Au1": "4 Au (2 at 2.70 and 2 at 2.79 Å) and 8 Ag (4 at 2.83 and 4 at 3.37 Å)", "Au2": "3 Ga (2 at 2.62 and 1 at 2.76 Å), 1 Au at 2.79 Å and 7 Ag at 2.92 to 3.08 Å", "Au3": "2 Ga at 2.62 and 2.66 Å, 1 Au at 2.70 Å and 7 Ag at 2.81 to 3.15 Å", "Ga": "5 Au (3 at 2.62, 1 at 2.66 and 1 at 2.76 Å) and 6 Ag at 2.86 to 3.10 Å"}, "shortest_distances_of_other_pairs_Å": {"Ga–Ga": 3.62}, "lowest_mixture_of_other_formulas": [{"formula": "Ag4Au3", "space_group": "Immm", "share_of_atoms": 0.467, "formation_energy_eV_per_atom": -0.074, "structure_is_from": "Alexandria"}, {"formula": "AuGa", "space_group": "Pnma", "share_of_atoms": 0.333, "formation_energy_eV_per_atom": -0.219, "structure_is_from": "the Materials Project"}, {"formula": "Ag3Au", "space_group": "Pm-3m", "share_of_atoms": 0.2, "formation_energy_eV_per_atom": -0.059, "structure_is_from": "the Materials Project"}], "energy_above_that_mixture_meV_per_atom": 44}, "notes_on_the_results": {"notes": ["No lower state came from starting with parallel spins."]}, "run_times": {"relaxation_and_ground_state": ["The learned potential PET-MAD, first guess at the structure, which DFT may not use (12 atoms): 12 s on 4 vCPUs (AMD EPYC).", "r²SCAN single point, 2 runs (12 atoms): 16 s (45 k-points, spin-polarised) and 28 s (192 k-points, light settings) on 4 vCPUs.", "r²SCAN single point, 3 runs (12 atoms): from 9 s (192 k-points, spin-polarised, light settings) to 21 s (480 k-points) on 16 vCPUs (AMD EPYC), summing to 41 s.", "r²SCAN relaxation, 3 runs (12 atoms): from 17 s (192 k-points, 6 steps) to 38 s (480 k-points, 5 steps) on 16 vCPUs (AMD EPYC), summing to 80 s.", "r²SCAN single point with band energies (12 atoms, 240 k-points, bands at 298 k-points): 22 s on 16 vCPUs (AMD EPYC).", "r²SCAN single point with density of states (12 atoms, 108 k-points, 864-point k-mesh for the density of states): 13 s on 16 vCPUs (AMD EPYC).", "r²SCAN+SOC single point with density of states (12 atoms, 108 k-points, 864-point k-mesh for the density of states): 73 s on 16 vCPUs (AMD EPYC).", "Together these used 65 vCPU-minutes."]}}